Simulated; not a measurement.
{"formula": "MgCrIn5", "space_group": "P4/mmm", "property": "plasma frequency and Fermi velocity", "method": {"name": "r²SCAN", "program": "The DFT code and BoltzTraP2 26.3.1", "known_error": "In our tests on 28 metals, its plasma frequencies missed the measured ones by 13% in the median and were mostly too high, most of all in the magnets Fe and FeSn, at 1.7 and 2.6 times the measured."}, "notes": ["BoltzTraP2 interpolated the bands from 770 irreducible k-points. The sums over the Fermi surface are at 300 K, without spin–orbit coupling. The plasma frequency is Drude's, unscreened. All electrons are taken to have one mean free path λ, which isn't calculated. Correlations that make electrons heavier are left out.", "These are the figures of the magnetic order that is given, and can change much with that order.", "The remaining notes are on the crystal's structure and ground state.", "r²SCAN puts the magnetic metals Cr, Fe and Co too low in energy beside many of their compounds, so one that has been made can seem unstable, most of all where that element is among its competing phases.", "r²SCAN can give a metal moments that are too large, or that the real one lacks, and can choose the wrong order."], "values": {"plasma_frequency_eV": 5.34, "rms_fermi_velocity_1e5_m_per_s": 8.03, "resistivity_times_mean_free_path_1e-16_ohm_m2": 14.9, "lowest_plasma_frequency_eV": 5.19, "highest_plasma_frequency_eV": 5.61, "resistivity_times_mean_free_path_along_best_axis_1e-16_ohm_m2": 13.5, "resistivity_times_mean_free_path_along_worst_axis_1e-16_ohm_m2": 15.7, "spin_polarisation_of_current_percent": 3}, "structure": {"cell": {"a": 4.822, "c": 7.162}, "sites": [["Mg", "1a", 0, 0, 0], ["Cr", "1b", 0, 0, 0.5], ["In", "1c", 0.5, 0.5, 0], ["In", "4i", 0, 0.5, 0.2831]], "relaxed_in": "r²SCAN", "starting_structure": "a guess, made by putting other elements into a known structure and scaling its cell"}, "ground_state": {"method": "r²SCAN", "program": "dft", "energy_above_hull_meV_per_atom": 65, "magnetic_order": "ferromagnetic"}, "notes_on_the_results": {"notes": ["The plasma frequency is 5.19 eV in the ab plane and 5.61 along c, with a root mean square of 5.34.", "The resistivity times λ is 15.7 × 10⁻¹⁶ Ω m² in the ab plane and 13.5 along c, with a harmonic mean of 14.9.", "The mean plasma frequency is 3.82 eV for the majority spin and 3.72 eV for the minority spin, which add in squares. In these sums the two spins have 0.19 and 0.21 states per eV and atom, with root-mean-square velocities of 8.38 and 7.71 × 10⁵ m/s. With one relaxation time, the current's spin polarisation is 3%, in favour of the majority spin."]}, "run_times": {"this_property": ["r²SCAN single point with band energies, 7 runs (7 atoms, 512 k-points, spin-polarised): from 11 s (bands at 60 k-points) to 26 s (bands at 770 k-points) on 16 vCPUs (AMD EPYC), summing to 2.1 min.", "BoltzTraP2, band interpolation and Boltzmann transport, 4 runs (7 atoms): from 19 s (11 bands, 312 irreducible k-points) to 26 s (10 bands, 128 irreducible k-points) on 4 vCPUs (AMD EPYC), summing to 89 s.", "Together these used 40 vCPU-minutes."]}}